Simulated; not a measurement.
{"material": "amorphous Al₈₃Lu₁₂Si₅ oxide", "nominal_atomic_percent": {"Al": 32.87, "Lu": 4.75, "O": 60.4, "Si": 1.98}, "how_its_cells_were_made": "The learned potential PET-MAD-S 1.6 cooled 6 melts of about 101 atoms (starting temperature 3100 to 3400 K) at 68 to 76 K/ps, with its pressure corrected to DFT's, to 45% of their starting temperature, and then to 300 K in a few ps. VASP, in r²SCAN+rVV10 without spin, then relaxed each glass's atoms and volume at 0 K. Springs kept the hot anions from pairing. So fast a quench leaves more disorder than a real glass has, and the composition may really crystallise or unmix.", "cells": 6, "density": {"method": "The volume that VASP's r²SCAN+rVV10 gave after the learned potential's quench.", "known_error": "It was 4% from the measured density (root mean square) in 45 oxide glasses and dense films.", "g_per_cm3": 4.0}, "thermal_conductivity": {"method": "Calculated by the harmonic theory of Allen and Feldman, in r²SCAN+rVV10 without spin, by our plane-wave PAW DFT code. That relaxed each cell's atoms again at its volume, to 0.003 eV/Å, and found its force constants by perturbation theory, at 500 eV and Γ. They were interpolated to 4×4×4 wavevectors, with the long-ranged forces of the Born charges. A mode's diffusivity sums its couplings to the others by the heat flux, and we gave that sum's delta function a Gaussian's standard deviation of 1.4 to 1.5 meV, which is four spacings of the lower half of the modes. The modes have Bose–Einstein statistics, and the structure is frozen at every temperature. Anharmonicity, the long free paths of sound waves, any electrons' heat and a film's interfaces are left out.", "known_error": "It usually reads low, and it failed its check on films. For about 55 bulk oxide glasses at room temperature, it gave a median 0.8 of the measured value, and 0.65 to 1.1 for eight in ten. About a quarter of those were measured as diffusivities, which we multiplied by our own heat capacities. For 19 oxide and nitride films the median was 0.8 too, but that range was 0.5 to 1.6, and it predicted the changes between one laboratory's films no better than assuming none. In–Zn and In–Ga–Zn oxides read 0.45 to 0.75, and no oxide of Hf or Zr could be checked. Other temperatures are nearly unchecked, and the cold values can be much lower still, as Si₃N₄'s was at 100 K.", "numerical_tests": "In tests on three to fourteen oxide cells each, other k-points, a higher cutoff or HSE06 moved the value at 300 K by under 2%. Twice the atoms moved Al₂O₃'s by 2%, and SiO₂'s by −1 ± 8%. VASP's force constants, with our own sum, agreed within 3% in two cells.", "at_300_k_w_per_m_k": 1.17, "its_standard_error_over_the_cells": 0.02, "by_cell_at_300_k_w_per_m_k": {"1": 1.17, "2": 1.11, "3": 1.22, "4": 1.22, "5": 1.16, "6": 1.17}, "thermal_diffusivity_at_300_k_mm2_per_s": 0.492, "by_temperature_w_per_m_k": {"100 K": 0.447, "150 K": 0.708, "200 K": 0.911, "250 K": 1.06, "300 K": 1.17, "400 K": 1.32, "500 K": 1.4, "600 K": 1.46}}, "minimum_thermal_conductivity": {"method": "Cahill and Pohl's formula, for comparison, with the speeds of sound from Voigt's averages of VASP's r²SCAN+rVV10 elastic constants. For those a learned potential proposed how the ions follow a strain.", "known_error": "For about 75 oxides and nitrides, the value at 300 K was a median 1.0 times the measured one, and 0.7 to 1.6 for eight in ten. Such cells' Young's moduli average about a fifth under the measured ones, so the speeds are probably a tenth low.", "longitudinal_and_transverse_speeds_km_per_s": [6.72, 3.75], "at_300_k_w_per_m_k": 1.3, "at_high_temperature_w_per_m_k": 1.6}, "thermodynamics": {"method": "Our harmonic sums over the same r²SCAN+rVV10 modes of our DFT code, at constant volume.", "known_error": "They weren't checked against measurements. They leave out anharmonicity, expansion, the glass transition and the configurational entropy.", "heat_capacity_j_per_g_k": {"100 K": 0.189, "150 K": 0.317, "200 K": 0.43, "250 K": 0.523, "300 K": 0.597, "400 K": 0.699, "500 K": 0.761, "600 K": 0.8}, "vibrational_entropy_at_300_k_j_per_k_and_mole_of_atoms": 14.4, "zero_point_energy_mev_per_atom": 88.2}, "vibrations": {"method": "Our sums over the same harmonic r²SCAN+rVV10 modes and Allen–Feldman diffusivities of our DFT code, with the cells pooled. A participation ratio is 1 where all atoms share a mode's energy equally.", "known_error": "They weren't checked against measurements. In four cells of various glasses, VASP's wavenumbers agreed within about 5 cm⁻¹ (root mean square). So small a cell describes the lowest band poorly, and overstates a localised mode's participation ratio.", "columns": ["per cent of the modes", "their mean diffusivity in mm²/s", "per cent of the conductivity at 300 K", "their mean participation ratio at Γ", "per cent of the infrared intensity at Γ, by the Born charges of every cell"], "by_wavenumber_per_cm": {"0 to 100": [4.4, 0.72, 9.7, 0.11, 0.5], "100 to 200": [11.4, 0.572, 19.2, 0.39, 2.5], "200 to 300": [14.2, 0.577, 22.5, 0.49, 4.4], "300 to 400": [14.2, 0.542, 19.0, 0.48, 9.8], "400 to 500": [12.4, 0.47, 12.5, 0.45, 12.2], "500 to 600": [10.9, 0.372, 7.3, 0.41, 13.8], "600 to 700": [10.4, 0.31, 4.7, 0.36, 18.9], "700 to 800": [8.9, 0.258, 2.7, 0.26, 17.6], "800 to 900": [7.6, 0.244, 1.7, 0.2, 12.2], "900 to 1000": [4.2, 0.207, 0.6, 0.12, 5.0], "1000 to 1100": [1.4, 0.093, 0.1, 0.03, 2.7], "1100 to 1200": [0.1, 0.13, 0.0, 0.03, 0.3]}}, "dielectric_response": {"method": "Perturbation theory in r²SCAN+rVV10 by our DFT code, on a shifted 2×2×2 mesh, with the ions' part from the harmonic modes at Γ. One soft mode can dominate that part in a cell, so these are medians over every cell.", "known_error": "These weren't themselves checked against measurements. In 356 oxide cells both constants were a median 2% above those of a method in VASP, whose static constant erred by about 25% against measured oxides. That one was 1.6 to 1.8 times too high for five of nine films with much La or Zr, and only 0.4 to 0.6 of the four highest measured constants, those of Nb₂O₅, SrTa₂O₆, LaLuO₃ and a bismuth borate.", "electronic_dielectric_constant": 2.9, "static_dielectric_constant": 8.96, "mean_born_charges_e": {"Al": 2.75, "Lu": 3.48, "O": -1.87, "Si": 3.16}}, "run_times": ["r²SCAN+rVV10 relaxation, perturbation theory with a field and Allen–Feldman sums in our DFT code, 6 runs (101 atoms): 353 to 400 s each on 16 vCPUs (AMD EPYC)."]}